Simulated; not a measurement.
{"material": "ZrO2 with Ga on 12.5% of the cation sites and Nb on 12.5% of the cation sites, stress-free", "series": ["Fluorite oxides with 4 Ga on cation sites and 4 Nb on cation sites, in a cell of 32 formula units, stress-free: the host changes", "ZrO2 with 4 X on cation sites and 4 Nb on cation sites, in a cell of 32 formula units, stress-free: the element X changes", "ZrO2 with n Ga on cation sites and n Nb on cation sites, in a cell of 32 formula units, stress-free: the number n changes"], "method": "Plane-wave PAW DFT in our DFT code, with static nuclei, in a neutral periodic cell of 32 formula units, Zr24Ga4Nb4O64. Structures were searched with the learned potential PET-MAD, which also proposed the steps, and relaxed on r²SCAN+rVV10's forces at the k-point (¼, ¼, ¼). Values in r²SCAN, PBEsol and LDA are each relaxed again in that functional, on its own lattice, and HSE06's are single points on the r²SCAN+rVV10 structures. Energies, gaps and charges are taken on four k-points that include Γ, after a search for lower electronic states, which also tries spin in the main method, and in the others if the gap is narrow. A gap is between the last filled and the first empty level there, a defect's included. The smooth cutoff is centred at 570 eV, or 510 eV in HSE06. The cell's edges are free and its angles held, but for the monoclinic phase's own. The polar phase's long axis is a, its polar and spacer layers alternate along b, and its polar axis is c. Space groups are those of the pure oxides. Each phase was tested for a plateau by relaxing its atoms further, towards 0.001 eV/Å, and then its cell if they moved, and any fall of over 0.5 meV per formula unit was kept. The cations are in one fixed quasi-random arrangement. Coordinations are Hoppe's effective ones, with their weighted bond lengths. The search for the tetragonal phase leans against forms in which Hf and Zr lose their eighth bond, and of two searches for a sevenfold phase, one that keeps it whole is preferred to one that half collapses. Two cells' levels are lined up by the mean electrostatic potential at their O atoms. There is no vibrational, surface or interface energy.", "known_errors": ["The checks against measurements give mean differences, for r²SCAN+rVV10 unless another method is named. Our marks were set beforehand. A value's is in brackets, and changes between compositions or stresses have to be within 50% of their size, with 80% going the right way.", "The polar phase's lattice constants, against measured ones of HfO2 with Ce, Y or Zr and of ZrO2: 0.6% off on 16 values (mark 1%). This met our marks.", "The HSE06 gap, against a film of Hf0.5Zr0.5O2: 6% too high on 1 value (mark 10%). This met our marks.", "The tetragonal phase's energy over the monoclinic's at 0 K, against the heats of that change in hot HfO2 and ZrO2: 28% too high on 2 values (mark 30%); the change is 98% off. This missed our marks.", "Whether the dopants with which one lab found a high remanent polarisation (Y, La, Sr, Ba, Nd, Sm and Er) favour polar over monoclinic HfO2, at 6.25%, more than those with a low one (Al, Ga, In, Mg, Co and Ni): 42 of 42 pairs go the right way. This met our marks. The order within either group wasn't tested.", "Which way HfO2's phases move with more Y, Sr, Ba, Mg or Ce, against experiment: 5 of 6 go the right way. This met our marks. The wrong one is Mg's.", "Other dopants weren't checked, nor the effects of vacancies or strain.", "VASP's r²SCAN+rVV10 differs by 6% on 23 energies (of 36 meV per formula unit on average).", "In undoped crystals, on 33 energies (of 47 meV per formula unit on average), the differences from the RPA are 6% for r²SCAN+rVV10, 33% for r²SCAN, 13% for PBEsol, 35% for LDA and 50% for HSE06.", "A doped cell's stress-free phases are searched twice, the second time harder. So a lower form may remain.", "Another quasi-random arrangement of the dopants changed 84 energies between phases by 24% on average, and 28 meV per formula unit at most."], "doubts": ["Some of these results are doubtful; see the notes after them."], "energy_over_the_monoclinic_phase_meV_per_formula_unit": {"antipolar orthorhombic (Pbca)": {"r²SCAN+rVV10": 53.9, "r²SCAN": 76.7, "PBEsol": 68.3, "LDA": 52.8, "HSE06": 95.0, "methods_agree_on_the_sign": "yes"}, "tetragonal (P4₂/nmc)": {"r²SCAN+rVV10": 11.8, "r²SCAN": 22.9, "PBEsol": 31.5, "LDA": 15.0, "HSE06": 37.0, "methods_agree_on_the_sign": "yes"}}, "lowest_of_these": {"r²SCAN+rVV10": "monoclinic", "r²SCAN": "monoclinic", "PBEsol": "monoclinic", "LDA": "monoclinic", "HSE06": "monoclinic"}, "r²SCAN+rVV10_over_the_polar_phase_in_two_other_quasi_random_arrangements_searched_once_meV_per_formula_unit": [{"monoclinic": -30.8, "antipolar": 13.1, "tetragonal": -28.6}, "no polar phase was found"], "phases": {"polar orthorhombic (Pca2₁)": {"search": "PET-MAD relaxed 27 starts, of which 0 kept this phase, and r²SCAN+rVV10 refined 2.", "not_found": "In r²SCAN+rVV10 it relaxed to a structure nearer to the tetragonal phase. It ended 0.25 Å rms from the pure tetragonal phase, with 0 atoms over 0.7 Å from its sites, and 18% of the way to the Pbcn phase. That end lies at +11.8 meV per formula unit from the monoclinic phase."}, "monoclinic (P2₁/c)": {"search": "PET-MAD relaxed 51 starts, of which 51 kept this phase, and r²SCAN+rVV10 refined 6.", "r²SCAN+rVV10": {"a_b_c_A": [5.328, 5.085, 5.112], "angles_deg": [90.0, 90.0, 98.4], "volume_per_cation_site_A3": 34.26, "by_element": {"Ga": {"coordination": 5.3, "bond_A": 1.989, "bader_charge_e": 2.02}, "Zr": {"coordination": 6.5, "bond_A": 2.128, "bader_charge_e": 2.68}, "Nb": {"coordination": 6.1, "bond_A": 2.023, "bader_charge_e": 2.87}, "O": {"coordination": 3.2, "bond_A": 2.101, "bader_charge_e": -1.31}}}, "r²SCAN": {"a_b_c_A": [5.349, 5.101, 5.12], "angles_deg": [90.0, 90.0, 98.5]}, "PBEsol": {"a_b_c_A": [5.304, 5.077, 5.12], "angles_deg": [90.0, 90.0, 98.8]}, "LDA": {"a_b_c_A": [5.245, 5.035, 5.092], "angles_deg": [90.0, 90.0, 98.7]}, "gap_eV": {"r²SCAN+rVV10": 3.4, "r²SCAN": 3.45, "PBEsol": 2.91, "LDA": 2.86, "HSE06": 4.46}}, "antipolar orthorhombic (Pbca)": {"search": "PET-MAD relaxed 51 starts, of which 51 kept this phase, and r²SCAN+rVV10 refined 3.", "r²SCAN+rVV10": {"a_b_c_A": [5.201, 4.977, 5.043], "volume_per_cation_site_A3": 32.64, "by_element": {"Ga": {"coordination": 5.6, "bond_A": 2.033, "bader_charge_e": 2.02}, "Zr": {"coordination": 6.8, "bond_A": 2.142, "bader_charge_e": 2.69}, "Nb": {"coordination": 6.6, "bond_A": 2.045, "bader_charge_e": 2.87}, "O": {"coordination": 3.3, "bond_A": 2.112, "bader_charge_e": -1.31}}}, "r²SCAN": {"a_b_c_A": [5.213, 4.992, 5.059]}, "PBEsol": {"a_b_c_A": [5.195, 4.97, 5.03]}, "LDA": {"a_b_c_A": [5.154, 4.935, 4.99]}, "gap_eV": {"r²SCAN+rVV10": 3.44, "r²SCAN": 3.42, "PBEsol": 3.03, "LDA": 3.05, "HSE06": 4.53}}, "tetragonal (P4₂/nmc)": {"search": "PET-MAD relaxed 83 starts, of which 74 kept this phase, and r²SCAN+rVV10 refined 12.", "r²SCAN+rVV10": {"a_b_c_A": [5.26, 5.039, 5.033], "volume_per_cation_site_A3": 33.35, "by_element": {"Ga": {"coordination": 4.5, "bond_A": 1.919, "bader_charge_e": 2.01}, "Zr": {"coordination": 6.3, "bond_A": 2.129, "bader_charge_e": 2.69}, "Nb": {"coordination": 5.4, "bond_A": 1.982, "bader_charge_e": 2.87}, "O": {"coordination": 2.9, "bond_A": 2.079, "bader_charge_e": -1.31}}, "rms_shift_from_the_pure_phase_A": 0.25, "share_of_Hf_and_Zr_with_eight_bonds_of_those_that_vacancies_allow": 0.67}, "r²SCAN": {"a_b_c_A": [5.309, 5.05, 5.043]}, "PBEsol": {"a_b_c_A": [5.227, 5.028, 5.031]}, "LDA": {"a_b_c_A": [5.157, 4.991, 4.993]}, "gap_eV": {"r²SCAN+rVV10": 3.47, "r²SCAN": 3.58, "PBEsol": 3.04, "LDA": 3.01, "HSE06": 4.57}}, "non-polar orthorhombic (Pbcn)": {"search": "PET-MAD relaxed 51 starts, of which 47 kept this phase, and r²SCAN+rVV10 refined 2.", "not_found": "In r²SCAN+rVV10 it relaxed to a structure nearer to the tetragonal phase. It ended 0.25 Å rms from the pure tetragonal phase, with 0 atoms over 0.7 Å from its sites, and 20% of the way to the Pbcn phase. That end lies at +11.8 meV per formula unit from the monoclinic phase."}}, "r²SCAN+rVV10_structure_of_the_polar_start's_end": {"cell_A": [[10.491, 0.0, 0.0], [0.0, 10.07, 0.0], [0.0, 0.0, 10.073]], "fractional_positions": {"Ga": "0.0031 0.9960 0.0225; 0.5103 0.2603 0.2675; 0.4908 0.4919 0.4956; 0.7308 0.7549 0.0273", "Zr": "0.9861 0.9999 0.5223; 0.9921 0.2355 0.2704; 0.0010 0.2395 0.7904; 0.0017 0.4988 0.0295; 0.9964 0.5027 0.5291; 0.0089 0.7613 0.2584; 0.0092 0.7632 0.7814; 0.2610 0.0020 0.2679; 0.2619 0.9921 0.7704; 0.2552 0.2380 0.0266; 0.2394 0.2384 0.5310; 0.2381 0.4854 0.7731; 0.2624 0.7480 0.0177; 0.2407 0.7481 0.5112; 0.5098 0.0044 0.0215; 0.5014 0.0079 0.5108; 0.5025 0.2619 0.7461; 0.4925 0.4989 0.0072; 0.5002 0.7452 0.2747; 0.7544 0.9869 0.2548; 0.7527 0.0094 0.7799; 0.7317 0.2623 0.0102; 0.7465 0.2560 0.5122; 0.7460 0.7560 0.5250", "Nb": "0.2434 0.4884 0.2733; 0.4951 0.7353 0.7516; 0.7616 0.5064 0.2730; 0.7644 0.5254 0.7820", "O": "0.1625 0.1471 0.1784; 0.0881 0.1379 0.4197; 0.1476 0.1255 0.6718; 0.0987 0.1210 0.9260; 0.0903 0.3854 0.1691; 0.1624 0.3890 0.4111; 0.0850 0.3727 0.6574; 0.1434 0.3672 0.9084; 0.1654 0.6306 0.1564; 0.0857 0.6329 0.4031; 0.1577 0.6199 0.6463; 0.0975 0.6212 0.9041; 0.1054 0.8805 0.1232; 0.1478 0.8782 0.3800; 0.0971 0.8708 0.6305; 0.1721 0.8538 0.8746; 0.4117 0.1429 0.1586; 0.3394 0.1095 0.4189; 0.3996 0.1159 0.6566; 0.3473 0.0992 0.9174; 0.3271 0.4079 0.1274; 0.4063 0.3814 0.3690; 0.3386 0.3679 0.6457; 0.3957 0.3618 0.8897; 0.4189 0.6456 0.1211; 0.3324 0.6263 0.3692; 0.4179 0.6187 0.6196; 0.3496 0.6185 0.8759; 0.3549 0.8902 0.1323; 0.3991 0.8692 0.3939; 0.3478 0.8580 0.6460; 0.4254 0.8598 0.8845; 0.6662 0.1086 0.1226; 0.5885 0.1345 0.3821; 0.6493 0.1205 0.6342; 0.5942 0.1385 0.8839; 0.5771 0.3552 0.1174; 0.6703 0.3685 0.3550; 0.5802 0.3652 0.5938; 0.6471 0.3960 0.8676; 0.6695 0.6105 0.1440; 0.5925 0.6139 0.3977; 0.6611 0.6282 0.6630; 0.5935 0.6410 0.8918; 0.5997 0.8687 0.1546; 0.6475 0.8783 0.4032; 0.5910 0.8659 0.6537; 0.6724 0.8940 0.9187; 0.9146 0.0928 0.1501; 0.8406 0.1175 0.3901; 0.8985 0.1389 0.6421; 0.8427 0.1519 0.8881; 0.8386 0.3629 0.1516; 0.9083 0.3667 0.4061; 0.8234 0.3979 0.6498; 0.8950 0.3961 0.8944; 0.9185 0.5946 0.1835; 0.8329 0.6060 0.4186; 0.9060 0.6285 0.6667; 0.8422 0.6457 0.9147; 0.8462 0.8390 0.1456; 0.8968 0.8645 0.3959; 0.8435 0.8822 0.6456; 0.9247 0.9115 0.8815"}}, "notes_on_the_results": {"doubts": ["The cell that is listed as tetragonal is so only on average. It has distorted with the cell's own period, and only 67% of the Hf and Zr that could have eight bonds keep them. An undistorted tetragonal phase would lie higher."]}, "run_times": ["one phase's search with PET-MAD, and its r²SCAN+rVV10 relaxations in our DFT code, 20 runs (96 atoms): 145 to 734 s each on 8 vCPUs (AMD EPYC, Intel Xeon).", "tighter r²SCAN+rVV10 relaxations of the phases in our DFT code, 10 runs (96 atoms): 49 to 182 s each on 8 vCPUs (AMD EPYC, Intel Xeon).", "r²SCAN+rVV10 single points in our DFT code, with a search for lower electronic states and Bader charges (96 atoms): 494 s on 16 vCPUs (AMD EPYC).", "the phases, bands and saddle relaxed again in r²SCAN, in our DFT code, with steps from PET-MAD (96 atoms): 246 s on 8 vCPUs (AMD EPYC).", "tighter r²SCAN relaxations of the phases in our DFT code (96 atoms): 506 s on 8 vCPUs (Intel Xeon).", "r²SCAN single points in our DFT code, with a search for lower electronic states (96 atoms): 99 s on 16 vCPUs (AMD EPYC).", "the phases, bands and saddle relaxed again in PBEsol, in our DFT code, with steps from PET-MAD (96 atoms): 211 s on 8 vCPUs (AMD EPYC).", "tighter PBEsol relaxations of the phases in our DFT code (96 atoms): 107 s on 8 vCPUs (AMD EPYC).", "PBEsol single points in our DFT code, with a search for lower electronic states (96 atoms): 66 s on 16 vCPUs (Intel Xeon).", "the phases, bands and saddle relaxed again in LDA, in our DFT code, with steps from PET-MAD (96 atoms): 156 s on 8 vCPUs (AMD EPYC).", "tighter LDA relaxations of the phases in our DFT code (96 atoms): 109 s on 8 vCPUs (AMD EPYC).", "LDA single points in our DFT code, with a search for lower electronic states (96 atoms): 22 s on 16 vCPUs (AMD EPYC).", "HSE06 single points in our DFT code, with a search for lower electronic states (96 atoms): 31 s on one H200.", "r²SCAN+rVV10 single points in our DFT code, with a search for lower electronic states (96 atoms): 98 s on 16 vCPUs (AMD EPYC)."]}